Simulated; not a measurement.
{"formula": "K3FeO3", "space_group": "C2/m", "property": "lattice thermal conductivity", "of": {"temperature_K": 600}, "method": {"name": "the phonons' Boltzmann equation with three-phonon, four-phonon and isotope scattering but none by spins, and wave-like tunnelling between branches, on forces from r²SCAN+U", "program": "The DFT code, phono3py 4.13 and FourPhonon 1.3, with our own scripts for the force constants", "known_error": "In our tests near 300 K, some in PBEsol, crystals that were too anharmonic for this method or had imaginary modes came out at 0.3 to 4 times the measured value."}, "notes": ["The forces are those of the antiferromagnetic state that was calculated, at 0 K. Heat that the spins carry is left out, and so is their scattering of phonons. That scattering would lower the lattice's part, above all where the spins are disordered. In our test at 300 K, MnF₂, MnO and MnTe, and NiO and Fe₂O₃ with a U, came out at 0.7 to 1.4 times their measured conductivities, but Cr₂O₃ at 3.4 times.", "An element's sites are numbered in the order in which the structure lists them.", "Wavevectors q are in the reciprocal axes of the conventional cell. After ≡ comes the shortest equivalent one.", "The remaining notes are on the crystal's structure and ground state.", "A real form can lie above another if it is made at high pressure or temperature. DFT can also misrank two forms, as r²SCAN puts rutile above anatase, and hcp Co above bcc.", "In our tests on oxides, the gap in r²SCAN with a U missed measured ones by 0.5 eV on average, and was about as often too wide as too narrow.", "r²SCAN+U can choose the wrong magnetic order, or give one to a crystal that really has none."], "caution": "Some of these results are doubtful; see the notes after them.", "structure": {"cell": {"a": 7.137, "b": 11.074, "c": 6.473, "beta": 102.05}, "sites": [["K", "4g", 0, 0.1885, 0], ["K", "4h", 0, 0.2606, 0.5], ["K", "4i", 0.3736, 0, 0.1457], ["Fe", "4i", 0.1702, 0, 0.6436], ["O", "4i", 0.0978, 0, 0.3353], ["O", "8j", 0.2057, 0.3624, 0.2344]], "relaxed_in": "r²SCAN+U (U = 2.5 eV on Fe)", "starting_structure": "a measured one from the Crystallography Open Database"}, "values": {"conductivity_W_per_m_K": null}, "ground_state": {"method": "r²SCAN+U", "program": "dft", "energy_above_hull_meV_per_atom": 10, "magnetic_order": "antiferromagnetic"}, "notes_on_the_results": {"notes": ["The conductivity isn't settled, since in displacements as large as thermal motion's at 600 K the cubic forces are 30.6% of the harmonic ones, and we trust force constants of the lattice at rest only up to 30%. The fitted force constants give no imaginary phonon.", "Its phonons' widths are on average 15.6% of their frequencies, counting none as over 100%, where we trust this perturbation theory only up to 8%. The solution itself came to 0.86 W/(m K), as a mean over directions. That and the figures below may be far off, and count as no values. In our tests, crystals that were too anharmonic mostly came out at 0.4 to 0.9 times their measured conductivities, but CuI at 4 times. The force constants were fitted to the forces in 100 randomly displaced supercells, with Born charges found by perturbation theory with PBEsol+U, on the crystal as relaxed in that, with a U of 3.5 eV on Fe.", "By direction, the solution came to 1.04 W/(m K) along a, 0.73 along b and 0.78 along c, and its principal values are 0.73, 0.77 and 1.09. The lowest lies along b.", "The heat capacity is 2.23 MJ/(m³ K). In displacements as large as classical thermal motion's, the cubic forces are 31% of the harmonic ones. The strongest bonds set that figure, which says little of a loosely held atom. Over all the modes, most of which carry little heat, the phonons' widths are on average 15.6% of their frequencies. Four-phonon collisions make 28% of the scattering of those that carry the heat.", "Half of the heat is carried by phonons below 48 cm⁻¹, and nine tenths below 288, in a spectrum that reaches 662 and whose widest gap runs from 339 to 404. Half is carried by free paths of over 2.9 nm, in modes that hold 0.87% of the heat capacity. Half is carried by phonons that are faster than 2.6 km/s, and half by those that live longer than 1.1 ps. These medians follow whichever modes still carry the heat, so more scattering can raise them.", "By frequency, in steps of 100 cm⁻¹ from zero, the shares of the heat are 75, 12, 4, 1, 2 and 3%, with 4% above 600. By branch, counted from the lowest at each wavevector, the first 6 carry 21, 25, 20, 4, 3 and 2%, and the other 36 together 26%.", "These are the 8 modes with the largest shares of the heat on this mesh of 630 wavevectors, each with its number of equivalent wavevectors, its frequency, speed and lifetime, and their joint share: branch 3 at q = (0, 1/5, 0), ×2, 28 cm⁻¹, 4.5 km/s, 6.9 ps, 3.2%; branch 3 at q = (0, 0, 1/9), ×2, 27 cm⁻¹, 4.6 km/s, 6.0 ps, 2.7%; branch 3 at q = (1/7, 0, 0), ×2, 37 cm⁻¹, 5.2 km/s, 3.5 ps, 2.5%; branch 1 at q = (0, 1/5, 1/9), ×4, 21 cm⁻¹, 2.8 km/s, 7.7 ps, 2.4%; branch 2 at q = (0, 0, 1/9), ×2, 18 cm⁻¹, 3.3 km/s, 9.8 ps, 2.3%; branch 3 at q = (1/7, 1/5, 0), ×4, 43 cm⁻¹, 4.6 km/s, 2.1 ps, 1.9%; branch 2 at q = (1/7, 0, 0), ×2, 21 cm⁻¹, 3.1 km/s, 6.9 ps, 1.7%; branch 3 at q = (0, 1/5, 1/9), ×4, 38 cm⁻¹, 4.5 km/s, 2.1 ps, 1.7%. The modes nearest Γ also stand for the longer waves that the mesh misses, so their shares, and those of the lowest frequencies, depend on the mesh. The four-phonon rates are sampled at random, so the lifetime and share of a mode that is scattered mostly that way can be far off.", "It would be 22% higher without four-phonon scattering, the same with one isotope of each element, and the same by relaxation times, which treat every collision as resisting the flow. Tunnelling between modes gives 53% of it, or 0.46 W/(m K), which is left out of the shares of the heat above. Our own correction for the longest sound waves, which phono3py's mesh samples poorly, gives 6% of the conductivity. In grains of 100 nm, whose walls scatter every phonon, it is 0.83 W/(m K), or 97% as much. That includes 0.46 W/(m K) of tunnelling, which was calculated again with the walls' scattering added to the modes' widths. Of the heat in those grains, tunnelling aside, half is carried below 52 cm⁻¹ and nine tenths below 305, and the lowest three branches carry 63%. With tunnelling, the conductivity within such a grain is 1.00 W/(m K) along a, 0.71 along b and 0.75 along c. Tunnelling isn't calculated again for the mean values without four-phonon scattering and with one isotope of each element, but is held at 0.46 W/(m K).", "By the fitted force constants, the lowest optical mode at Γ is 61 cm⁻¹, with 96% of its kinetic energy on K (74% on K3 and 15% on K1); and the lowest mode of the waves that double the cell, at the zone-boundary point q = (1, 0, 0) ≡ (0, 1, 0), is 11 cm⁻¹, with 65% of its kinetic energy on K (34% on K2 and 25% on K3) and 31% on O (21% on O2 and 10% on O1). Under 40 cm⁻¹ the fit can be off by tens of cm⁻¹, and can hide a weak instability. A mode can be low because its atoms are heavy, so these shares needn't show which atom is held most loosely.", "At 600 K its phonons are strongly damped. Heat then also shifts their frequencies, which is left out, and can change the value by a third or more.", "Its harmonic spectrum, by frozen waves, leaves it unsettled whether any mode is imaginary. The lowest came out at 2i cm⁻¹ at the zone-boundary point q = (1, 0, 0) ≡ (0, 1, 0).", "The remaining notes are on the crystal's structure and ground state.", "The crystal lies 10 meV per atom above another structure of this formula, one built by analogy in space group Cmc2_1."]}, "run_times": {"this_property": ["Drawing of randomly displaced supercells: 2 s on 4 vCPUs (AMD EPYC).", "r²SCAN+U single point, 98 runs (spin-polarised): from 12 s (70 atoms, 2 k-points) to 35 s (70 atoms, 2×2×2 k-mesh) on 16 vCPUs, summing to 29 min.", "r²SCAN+U single point, 6 runs (42 atoms, 4 k-points, spin-polarised): 31 to 33 s each on 4 vCPUs (AMD EPYC), summing to 3.2 min.", "PBEsol+U single point (14 atoms, 36 k-points, spin-polarised): 16 s on 4 vCPUs (AMD EPYC).", "PBEsol+U single point (14 atoms, 180 k-points, spin-polarised): 18 s on 16 vCPUs (AMD EPYC).", "PBEsol+U relaxation (14 atoms, 36 k-points, spin-polarised, 5 steps): 11 s on 16 vCPUs (AMD EPYC).", "PBEsol+U single point with band energies, 2 runs (14 atoms, 180 k-points, spin-polarised): 19 s (bands at 5 k-points) and 32 s (bands at 75 k-points) on 16 vCPUs (AMD EPYC).", "PBEsol+U DFPT permittivity and Born charges with their ground state (14 atoms, 64 k-points, further k-points of its own for the field's response, spin-polarised): 43 s on 16 vCPUs (AMD EPYC).", "phono3py and FourPhonon, phonon Boltzmann transport with three-phonon scattering and randomly sampled four-phonon processes, after a fit of force constants to given forces (14 atoms, 630 three-phonon q-points): 7.8 min on 16 vCPUs (AMD EPYC).", "Together these used 11 vCPU-hours."]}}